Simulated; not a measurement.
{"formula": "CaCu3Ru4O12", "space_group": "Im-3", "property": "phonon-limited electrical resistivity", "method": {"name": "An attempt at harmonic phonons and their coupling to the electrons by linear response in r²SCAN, without spin–orbit coupling, and then at the Boltzmann equation, whose result our own script scales to the converged plasma energy", "program": "dft", "known_error": "In our tests it gave 0.35 to 1.6 times the measured resistivities of 37 compounds, and typically 0.85 times."}, "notes": ["The remaining notes are on the crystal's structure and ground state.", "r²SCAN binds monovalent Cu in oxides too weakly against divalent Cu and the metal, by about 0.1 eV for each Cu atom in our test against measurement. So it makes Cu₂O unstable against CuO and Cu, though the real one is stable.", "Without a U, r²SCAN can turn an insulating oxide or halide with moments into a metal.", "r²SCAN can give a metal moments that are too large, or that the real one lacks, and can choose the wrong order."], "caution": "Some of these results are doubtful; see the notes after them.", "values": {"resistivity_300K_microohm_cm": null}, "structure": {"cell": {"a": 7.411}, "sites": [["Ca", "2a", 0, 0, 0], ["Cu", "6b", 0, 0.5, 0.5], ["Ru", "8c", 0.25, 0.25, 0.25], ["O", "24g", 0, 0.1724, 0.3082]], "relaxed_in": "r²SCAN", "starting_structure": "a measured one from the Crystallography Open Database"}, "ground_state": {"method": "r²SCAN", "program": "dft", "energy_above_hull_meV_per_atom": 5, "magnetic_order": "ferrimagnetic"}, "notes_on_the_results": {"notes": ["No value is given. The ground state has moments, which a run in PBEsol didn't keep, and this calculation is of the crystal without them.", "The run's numbers follow all the same. They may be far off.", "The DFT code relaxed the crystal again in r²SCAN, where its volume is 1.0% smaller. Linear response gave its harmonic phonons and their coupling to the electrons, on a mesh that stands for a supercell 13 Å wide. The electrons' smearing of 0.4 eV, with which the phonons were calculated, can hide a weak charge-density wave. For the sums over the Fermi surface, the phonons and their coupling were interpolated onto a much denser mesh.", "By the Boltzmann equation, phonons give a perfect crystal 52.4 μΩ cm at 300 K.", "Carriers, in r²SCAN: a plasma energy of 2.63 eV, 0.46 states per eV per atom at the Fermi level, and a root mean square speed of 0.24 × 10⁶ m/s.", "Scattering: λ = 0.27, and λ_tr = 0.30 with each collision counted by how much it turns the current. Half of λ_tr comes from phonons under 29.3 meV. The lifetime, by Drude's formula, is 13.5 fs.", "In μΩ cm, the resistivity is 1207 λ_tr over the square of the plasma energy in eV, times 0.83 for how fully 300 K excites the phonons, and times 1.19 for the rest: the current favours the states that scatter least, and the bands change within kT of the Fermi level. With only the temperature and the phonons' excitation changed, as in Ziman's formula, it rises by 0.441% per K at 300 K, and falls to 4.59 μΩ cm at 77 K, where that formula errs high. Half of the resistivity at 77 K comes from phonons under 19.1 meV.", "The mean free path, weighted by the current, is 4.00 nm. A square wire 8 nm wide along an edge of the cubic cell would have 58.3 μΩ cm, if its walls scatter every electron diffusely. Wires in other directions may differ: in our two tests on cubic metals, they gave up to 7% more in NiAl, and about twice as much in ReO₃.", "By Drude's formula, the resistivity is scaled from the plasma energy on the Fermi surface's mesh to the converged one. The mean free path isn't scaled, and its change with the mesh isn't given. With an eighth of the points on the mesh for the Fermi surface, the resistivity comes out within 1%, and the wire's differs by under 1%. The density of states on the mesh for the Fermi surface is 4% below the converged one, so λ is probably about as much too low. The figure that is given for the states at the Fermi level is the converged one, and not the mesh's. The phonons' own mesh wasn't refined.", "The remaining notes are on the crystal's structure and ground state.", "The ground state leaves out spin–orbit coupling, which is strong on Ru, and can change or remove the moments, and with them the order and any gap."]}, "run_times": {"this_property": ["r²SCAN single point, 2 runs (20 atoms): 7 s (4×4×4 k-mesh) and 21 s (8×8×8 k-mesh) on 4 vCPUs (AMD EPYC).", "r²SCAN relaxation (20 atoms, 6×6×6 k-mesh, 5 steps): 11 s on 16 vCPUs (AMD EPYC).", "r²SCAN DFPT electron–phonon coupling with its ground state, Boltzmann resistivity and Eliashberg equations (20 atoms, 6×6×6 k-mesh, 2×2×2 q-mesh, 14×14×14 fine k- and q-mesh): 23 min on 60 vCPUs (Intel Xeon).", "Together these used 23 vCPU-hours."]}}